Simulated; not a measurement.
{"formula": "SrPd2SiP", "space_group": "I4mm", "property": "Bader charges", "method": {"name": "r²SCAN, with Bader's analysis of the density", "program": "our DFT code", "known_error": "In our tests on over 100 crystals, our DFT code's and VASP's mean charges of an element differed by 0.01 e in the median, and by about 0.3 e at most, in perchlorates, where our DFT code's match a calculation with all the electrons."}, "notes": ["A Bader charge is not an oxidation state: in a salt it's usually smaller, and in an alloy it also counts how the atoms share the space.", "Our own script averages the atoms' charges, and gives any maximum of the density on a bond between two like atoms of a non-metal or metalloid to those atoms.", "Electrons between the atoms, as in an electride, count as an atom's unless the density has a maximum there."], "structure": {"cell": {"a": 4.253, "c": 9.927}, "sites": [["Sr", "2a", 0, 0, 0], ["Pd", "4b", 0, 0.5, 0.2487], ["Si", "2a", 0, 0, 0.3752], ["P", "2a", 0, 0, 0.6081]], "relaxed_in": "r²SCAN", "starting_structure": "a calculated one from the Open Quantum Materials Database"}, "values": {"mean_charges_e": {"Sr": 1.39, "Pd": -0.47, "Si": 0.56, "P": -1.01}, "mean_basin_volumes_Å3": {"Sr": 16.8, "Pd": 19.0, "Si": 14.3, "P": 20.8}}, "ground_state": {"method": "r²SCAN", "program": "our DFT code", "energy_above_hull_meV_per_atom": 63, "magnetic_order": "none"}, "run_times": {"this_property": ["Our DFT code, r²SCAN single point with Bader charges (5 atoms, 972 k-points): 16 s on 4 vCPUs (AMD EPYC)."]}}